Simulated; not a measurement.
{"formula": "Sr2ZrIrO6", "space_group": "I4/m", "property": "orbital make-up of the electronic states", "method": {"name": "r²SCAN, with Löwdin's projections of the states", "program": "our DFT code", "known_error": "In our tests on 61 crystals, our DFT code and VASP agreed within 0.05 eV on a centre and 1 point on a share nine times in ten, but another choice of orbitals often changes a share by 10 to 60% of itself, and typically moves a centre by 0.1 eV, or by 0.3 for an early metal's d and 0.7 for a metal's p."}, "notes": ["Our DFT code projects the states on free atoms' orbitals, made orthogonal by Löwdin's method, and our own script averages over energy, so counts and shares are approximate.", "A shell's centre is the mean energy of the middle 80% of its filled states, over all its element's atoms, and its marks are the means around their 10% and 90% points. Its count includes its share of the bonds, so a formally empty shell has one too.", "What a shell has below the lowest energy that is counted, as in the 2s bands of N, O and F, is left out, so its count can be short.", "Energies are from the Fermi level, and states are counted down to −12 eV. A shell may have gaps between its marks, so its centre is a mean and needn't be a level. Weight in a distant band can pull a mark far out, and the centre too.", "Densities of states are of both spins, and are converged to about 5%, except beside narrow peaks and in dips. Those at the Fermi level are averaged over about 0.1 eV, so beside a steep edge they take in its tail.", "The rest of the states lies in shells that aren't named, such as most elements' outer s, or in no orbital, as between the atoms. Most metals' empty p shells aren't projected on, so their neighbours' counts and shares take in part of that weight.", "The empty d shell of Sr is projected on for the shares, and not for the counts.", "The d shell of Sr is wide enough to take in part of the neighbours' states, so its weight at the Fermi level can be too high.", "These states are calculated without spin–orbit coupling, which would split Ir 5d.", "The remaining notes are on the crystal's structure and ground state.", "Without a U, r²SCAN can turn an insulating oxide or halide with moments into a metal.", "The magnetic orders were compared without spin–orbit coupling, which is strong on Ir, and can change which is lowest.", "r²SCAN can give a metal moments that are too large, or that the real one lacks, and can choose the wrong order."], "caution": "The crystal's structure or ground state is in some doubt; see the notes after the results.", "values": {"filled_shells": {"Zr 4d": {"electrons_per_atom": 2.0, "centre_eV": -4.87, "lower_mark_eV": -7.0, "upper_mark_eV": -1.9}, "Ir 5d": {"electrons_per_atom": 6.7, "centre_eV": -3.71, "lower_mark_eV": -6.8, "upper_mark_eV": -0.3}, "O 2p": {"electrons_per_atom": 5.1, "centre_eV": -4.12, "lower_mark_eV": -6.5, "upper_mark_eV": -2.1}}, "states_at_the_fermi_level_per_eV_per_atom": 0.33, "mean_states_per_eV_per_atom_in_ranges_from_the_fermi_level": {"−1.5 to 0 eV": 0.33, "−0.3 to 0 eV": 0.38, "0 to 0.3 eV": 0.29, "0 to 1.5 eV": 0.066}, "shares_at_the_fermi_level_percent": {"Ir 5d": 59, "O 2p": 36, "Sr 4d": 2, "Zr 4d": 1, "the rest": 2}, "states_at_the_fermi_level_per_eV_per_atom_of_its_element": {"Sr 4d": 0.041, "Zr 4d": 0.038, "Ir 5d": 1.93, "O 2p": 0.2}}, "structure": {"cell": {"a": 5.663, "c": 8.141}, "sites": [["Sr", "4d", 0, 0.5, 0.25], ["Zr", "2a", 0, 0, 0], ["Ir", "2b", 0, 0, 0.5], ["O", "4e", 0, 0, 0.2538], ["O", "8h", 0.2142, 0.2959, 0]], "relaxed_in": "r²SCAN", "starting_structure": "a calculated one, made by putting other elements into a structure from the Materials Project or the Crystallography Open Database and relaxing it with the learned potential PET-OMat"}, "ground_state": {"method": "r²SCAN", "program": "our DFT code", "energy_above_hull_meV_per_atom": 0, "magnetic_order": "ferromagnetic"}, "notes_on_the_results": {"notes": ["Within 1.5 eV of the Fermi level the density of states, per eV and atom and averaged over about 0.1 eV, is highest (0.51) at −0.60 eV. It stays above half of that from −0.97 to +0.23 eV. Within 1.5 eV of the Fermi level it is lowest (0.000) at +1.35 eV.", "The remaining notes are on the crystal's structure and ground state.", "The Ir ions lie on a symmetry axis and, by a rough count from the net moment, may have their d level partly filled. Uniform strains that split it led to no clearly lower state, but no run started from a Jahn–Teller distortion that alternates from ion to ion. So r²SCAN could have missed a gap that needs such a distortion, or an order of the orbitals or charges.", "Spin–orbit coupling takes the ground state's largest spin moment from 0.46 to 0.15 μB."]}, "run_times": {"this_property": ["Our DFT code, r²SCAN single point with density of states, 2 runs (10 atoms, 9×9×9 k-mesh, 16×16×16 k-mesh for the density of states, spin-polarised): 51 to 54 s each on 16 vCPUs (AMD EPYC).", "Of these, the runs added for the analysis of the shells (methods run: r²SCAN) used 14 vCPU-minutes.", "Of these, the runs added for the analysis of the Fermi level (methods run: r²SCAN) used 14 vCPU-minutes.", "A calculation may also rest on runs that weren't added for it."]}}